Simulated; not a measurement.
{"formula": "Ho2CuB4O10", "space_group": "P2_1/c", "property": "lattice thermal conductivity", "of": {"temperature_K": 600}, "method": {"name": "the phonons' Boltzmann equation with three-phonon, four-phonon and isotope scattering but none by spins, and wave-like tunnelling between branches, on forces from r²SCAN", "program": "Our DFT code, phono3py 4.13 and FourPhonon 1.3, with our own scripts for the force constants", "known_error": "In our test of r²SCAN near 300 K on 44 crystals that are bonded in three dimensions, it lay typically 13% above single crystals' measured values and 50% above polycrystals', and one in ten was off by a factor of 2. None of those was a metal or a magnet, or held hydrogen."}, "notes": ["The conductivity is a mean over directions, for the perfect lattice as it is at 0 K, whether or not that survives to this temperature.", "The force constants were fitted to the forces in 70 randomly displaced supercells, with Born charges found by perturbation theory in our DFT code with PBEsol+U, on the crystal as relaxed in that, with a U of 7 eV on Cu.", "The forces are those of the ferromagnetic state that was calculated, at 0 K. Heat that the spins carry is left out, and so is their scattering of phonons. That scattering would lower the lattice's part, above all where the spins are disordered. In our test at 300 K, MnF₂, MnO and MnTe, and NiO and Fe₂O₃ with a U, came out at 0.7 to 1.4 times their measured conductivities, but Cr₂O₃ at 3.4 times.", "The strongest bonds set the cubic forces' share, which says little of a loosely held atom.", "The carriers' medians are weighted by the heat that each mode carries, and that of the free path needn't be the product of the other two. These medians follow whichever modes still carry the heat, so more scattering can raise them.", "Branches are counted from the lowest at each wavevector.", "The phonons' mesh has 135 wavevectors, and a listed mode's share of the heat is that of all its equivalent wavevectors together. The modes nearest Γ also stand for the longer waves that the mesh misses, so their shares, and those of the lowest frequencies, depend on the mesh.", "Tunnelling between branches is in the conductivity, and is left out of the shares of the heat and of the medians.", "The 4f levels of Ho, which scatter phonons and hold heat in a real crystal, are left out.", "The heat capacity and the diffusivity too are the vibrations' alone.", "Wavevectors q are in the reciprocal axes of the conventional cell.", "Our tests of these vibrations against measurement had no crystal with a partly filled 4f shell in the core.", "The remaining notes are on the crystal's structure and ground state.", "Ho is calculated as trivalent, with its 4f electrons held in the core, so their moment and levels are left out. Its PAW file is pslibrary's, regenerated with an added f projector that was set by agreement with VASP.", "r²SCAN can choose the wrong magnetic order, or give one to a crystal that really has none."], "caution": "Some of these results are doubtful; see the notes after them.", "structure": {"cell": {"a": 4.548, "b": 7.222, "c": 9.293, "beta": 90.47}, "sites": [["Ho", "4e", 0.0029, 0.1042, 0.6658], ["Cu", "2a", 0, 0, 0], ["B", "4e", 0.4625, 0.7322, 0.0812], ["B", "4e", 0.4702, 0.0982, 0.1613], ["O", "4e", 0.2151, 0.5897, 0.3355], ["O", "4e", 0.2317, 0.6107, 0.0422], ["O", "4e", 0.3222, 0.5878, 0.6378], ["O", "4e", 0.3401, 0.166, 0.2994], ["O", "4e", 0.3549, 0.2209, 0.046]], "relaxed_in": "r²SCAN", "starting_structure": "a measured one from the Crystallography Open Database"}, "values": {"conductivity_W_per_m_K": 4.3, "conductivity_by_axis_W_per_m_K": null, "isotopically_pure_conductivity_W_per_m_K": 4.3, "conductivity_in_100_nm_grains_W_per_m_K": 3.4, "frequency_below_which_heat_is_carried_in_100_nm_grains_cm-1": {"50%": 85, "90%": 783}, "percent_of_heat_by_the_lowest_three_branches_in_100_nm_grains": 54, "lattice_thermal_diffusivity_mm2_per_s": 1.1, "isochoric_heat_capacity_MJ_per_m3_K": 3.89, "heat_carriers": {"median_free_path_nm": 25, "median_speed_km_per_s": 3.4, "median_lifetime_ps": 7.8, "percent_of_heat_capacity_that_carries_half_the_heat": 0.41}, "frequency_below_which_heat_is_carried_cm-1": {"50%": 65, "90%": 630}, "percent_of_heat_by_frequency_cm-1": {"0 to 100": 66, "100 to 200": 11, "200 to 300": 5, "300 to 400": 3, "400 to 500": 3, "500 to 600": 2, "600 to 700": 2, "700 to 800": 1, "800 to 900": 2, "900 to 1000": 1, "over 1000": 4}, "percent_of_heat_by_branch": {"1": 23, "2": 26, "3": 17, "4": 1, "5": 1, "6": 2, "7 to 102": 31}, "modes_that_carry_the_most_heat": [{"branch": 3, "at": "q = (1/9, 0, 0)", "equivalent_wavevectors": 2, "frequency_cm-1": 58, "speed_km_per_s": 6.8, "lifetime_ps": 18, "percent_of_heat": 7.1}, {"branch": 3, "at": "q = (0, 1/5, 0)", "equivalent_wavevectors": 2, "frequency_cm-1": 65, "speed_km_per_s": 6.3, "lifetime_ps": 13, "percent_of_heat": 5.3}, {"branch": 1, "at": "q = (1/9, 1/5, 0)", "equivalent_wavevectors": 4, "frequency_cm-1": 49, "speed_km_per_s": 3.5, "lifetime_ps": 22, "percent_of_heat": 5.0}, {"branch": 2, "at": "q = (0, 1/5, 0)", "equivalent_wavevectors": 2, "frequency_cm-1": 40, "speed_km_per_s": 4.0, "lifetime_ps": 28, "percent_of_heat": 4.7}, {"branch": 2, "at": "q = (1/9, 1/5, 0)", "equivalent_wavevectors": 4, "frequency_cm-1": 51, "speed_km_per_s": 3.7, "lifetime_ps": 15, "percent_of_heat": 3.7}, {"branch": 1, "at": "q = (0, 0, 1/3)", "equivalent_wavevectors": 2, "frequency_cm-1": 50, "speed_km_per_s": 3.7, "lifetime_ps": 18, "percent_of_heat": 3.7}, {"branch": 2, "at": "q = (1/9, 0, 0)", "equivalent_wavevectors": 2, "frequency_cm-1": 34, "speed_km_per_s": 4.0, "lifetime_ps": 23, "percent_of_heat": 3.1}, {"branch": 2, "at": "q = (0, 0, 1/3)", "equivalent_wavevectors": 2, "frequency_cm-1": 50, "speed_km_per_s": 4.0, "lifetime_ps": 12, "percent_of_heat": 2.8}], "heat_capacity_weighted_anharmonic_linewidth_percent_of_frequency": 2.6, "cubic_forces_at_classical_thermal_displacements_percent_of_harmonic": 16, "four_phonon_percent_of_heat_carrying_phonons_scattering": 9, "tunnelling_percent_of_conductivity": 23}, "ground_state": {"method": "r²SCAN", "program": "our DFT code", "energy_above_hull_meV_per_atom": 1, "magnetic_order_without_4f_moments": "ferromagnetic", "kind_of_order_is_decided_in_this_method": false}, "notes_on_the_results": {"notes": ["The values by direction aren't settled, since the mesh of phonons is too coarse for them.", "The conductivity would be 8% higher without four-phonon scattering, and unchanged in the relaxation-time approximation.", "Our own correction for the longest sound waves, which phono3py's mesh samples poorly, gives 15% of the conductivity.", "The grains' walls are taken to scatter every phonon. The conductivity in grains includes 1.0 W/(m K) of tunnelling, which was calculated again with the walls' scattering added to the modes' widths.", "Tunnelling isn't calculated again for the mean values without four-phonon scattering and with one isotope of each element, but is held at 1.0 W/(m K).", "By the fitted force constants, the lowest optical mode at Γ is 91 cm⁻¹, with 77% of its kinetic energy on Ho and 16% on Cu; and the lowest mode of the waves that double the cell, at q = (0, 0, 1/2), is 69 cm⁻¹, moving the atoms mostly along b, with 72% of its kinetic energy on Ho and 15% on O. A mode can be low because its atoms are heavy, so these shares needn't show which atom is held most loosely.", "A separate calculation of its harmonic spectrum, by frozen waves, found no imaginary mode at its own wavevectors.", "The remaining notes are on the crystal's structure and ground state.", "The magnetic order is undecided, since the lowest states are too close to rank with confidence.", "Without a U, the gap in r²SCAN of a compound with moments on an open d shell can be several times too narrow."]}, "run_times": {"this_property": ["Drawing of randomly displaced supercells: 5 s on 4 vCPUs (Intel Xeon).", "Our DFT code, r²SCAN single point, 74 runs (spin-polarised): from 27 s (102 atoms, 2×2×2 k-mesh) to 2.4 min (170 atoms, 12 k-points) on 16 vCPUs, summing to 70 min.", "Our DFT code, PBEsol+U single point, 2 runs (34 atoms, 36 k-points, spin-polarised): 33 to 38 s each on 4 vCPUs (AMD EPYC).", "Our DFT code, PBEsol+U single point (34 atoms, 120 k-points, spin-polarised): 32 s on 16 vCPUs (AMD EPYC).", "Our DFT code, PBEsol+U search for the lowest filling of the orbitals (34 atoms, 8 k-points, spin-polarised, light settings): 19 s on 4 vCPUs (AMD EPYC).", "Our DFT code, PBEsol+U relaxation (34 atoms, 36 k-points, spin-polarised, 7 steps): 61 s on 16 vCPUs (AMD EPYC).", "Our DFT code, PBEsol+U single point with band energies, 2 runs (34 atoms, 120 k-points, spin-polarised): 34 s (bands at 89 k-points) and 37 s (bands at 40 k-points) on 16 vCPUs (AMD EPYC).", "Our DFT code, PBEsol+U DFPT permittivity and Born charges with their ground state (34 atoms, 48 k-points, 96-point k-mesh for the field's response in a reduced basis, spin-polarised): 5.2 min on 16 vCPUs (AMD EPYC).", "phono3py and FourPhonon, phonon Boltzmann transport with three-phonon scattering and randomly sampled four-phonon processes, after a fit of force constants to given forces (34 atoms, 135 three-phonon q-points): 10 min on 16 vCPUs (AMD EPYC).", "Together these used 24 vCPU-hours."]}}